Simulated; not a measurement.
{"formula": "Li2PtCl4", "space_group": "P4/mmm", "property": "band gap", "method": {"name": "HSE06, without phonons or spin–orbit coupling, but for the values that name the coupling", "program": "dft", "known_error": "We have no test on such crystals, and in our tests on nine compounds of Pd, Pt or Ir without moments, none an oxide, fluoride or chloride, HSE06 missed the measured gap by 0.3 eV on average, either way."}, "notes": ["The change that spin–orbit coupling makes to the gap is from HSE06 made self-consistent with it."], "caution": "The crystal's structure or ground state is in some doubt; see the notes after the results.", "values": {"band_gap_eV": 2.37, "gap_type": "indirect", "valence_top_at": "A", "conduction_bottom_at": "M", "least_direct_gap_eV": 2.72, "least_direct_gap_at": "A", "band_gap_with_spin_orbit_eV": 2.32, "least_direct_gap_with_spin_orbit_eV": 2.65}, "structure": {"cell": {"a": 6.589, "c": 3.493}, "sites": [["Li", "2e", 0, 0.5, 0.5], ["Pt", "1a", 0, 0, 0], ["Cl", "4j", 0.2467, 0.2467, 0]], "relaxed_in": "r²SCAN", "starting_structure": "a guess, made by putting other elements into another crystal's structure, and relaxing or resizing it with learned potentials"}, "ground_state": {"method": "r²SCAN", "program": "dft", "energy_above_hull_meV_per_atom": 149, "band_gap_eV": 1.22, "band_gap_with_spin_orbit_eV": 1.15, "magnetic_order": "none"}, "notes_on_the_results": {"notes": ["The remaining notes are on the crystal's structure and ground state.", "Another structure of this formula, one built by analogy with a form of Cs₂PtCl₄, in space group Cmcm, lies 60 meV per atom below the crystal."]}, "run_times": {"this_property": ["HSE06 single point with band energies, 2 runs (7 atoms): 7 s (45 k-points, bands at 2 k-points) and 9 s (108 k-points, bands at 4 k-points) on 16 vCPUs (Intel Xeon).", "HSE06+SOC single point with band energies (7 atoms, 45 k-points, bands at 2 k-points): 48 s on 16 vCPUs (Intel Xeon).", "Together these used 17 vCPU-minutes."]}}